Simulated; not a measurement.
{"formula": "C13H12N4O9S", "space_group": "P-1", "property": "relaxed structure and formation energy", "method": {"name": "r²SCAN+rVV10", "program": "dft", "known_error": "On molecular and organic crystals with hydrogen in our tests, none with a Hubbard U, it put 14 formation energies 0.1 eV per atom below their measured enthalpies, and made volumes 5% too small, on average. Its competing phases and elements may have used any of our builds. Put on one zero, their energies agreed within 0.13 meV per atom in nine of ten, but about one magnetic run in fifty ended in another state."}, "notes": ["The hull is built from a list of measured and predicted phases of these elements, in the same method. Most of those were relaxed by a learned potential and then loosely by DFT, which in a few left the potential's cell as it was.", "The formation energy leaves out zero-point energy, which matters with so much hydrogen, and in our tests those of compounds rich in N–H bonds lay 0.06 to 0.19 eV per atom below their measured enthalpies.", "The cohesive energy is relative to free atoms, and not to free molecules.", "An organic compound can lie far above the hull and still keep, since its bonds change only over high barriers.", "The groups are judged by their atoms' distances, and leave out bonds to metals.", "A label such as C1 counts that element's sites, in the structure's order.", "The formation energy is relative to graphite, H₂ molecules, O₂ molecules, N₂ molecules and orthorhombic S₈.", "Our list of phases has no other structure of this formula, so none was compared.", "In a crystal of molecules, the gap in r²SCAN+rVV10 was typically 35 to 45% narrower than by G₀W₀ in our tests."], "structure": {"cell": {"a": 6.853, "b": 9.097, "c": 12.14, "alpha": 89.45, "beta": 100.8, "gamma": 96.17}, "sites": [["C", "2i", 0.031, 0.1257, 0.384], ["C", "2i", 0.048, 0.7938, 0.542], ["C", "2i", 0.094, 0.9768, 0.6874], ["C", "2i", 0.1921, 0.3454, 0.1511], ["C", "2i", 0.2382, 0.3876, 0.9499], ["C", "2i", 0.2304, 0.4466, 0.059], ["C", "2i", 0.2522, 0.8167, 0.5429], ["C", "2i", 0.2659, 0.4963, 0.8659], ["C", "2i", 0.249, 0.5967, 0.0795], ["C", "2i", 0.2878, 0.646, 0.8874], ["C", "2i", 0.277, 0.6951, 0.9937], ["C", "2i", 0.2966, 1.0029, 0.687], ["C", "2i", 0.3765, 0.9208, 0.6139], ["H", "2i", 0.0474, 0.2862, 0.5146], ["H", "2i", 0.0668, 0.0202, 0.1869], ["H", "2i", 0.109, 0.1252, 0.8206], ["H", "2i", 0.1006, 0.8796, 0.2746], ["H", "2i", 0.1883, 0.1464, 0.3813], ["H", "2i", 0.2112, 0.1924, 0.0486], ["H", "2i", 0.2197, 0.5009, 0.3707], ["H", "2i", 0.241, 0.6378, 0.1619], ["H", "2i", 0.3005, 0.49, 0.5124], ["H", "2i", 0.3095, 0.7238, 0.8217], ["H", "2i", 0.3921, 0.0838, 0.7431], ["H", "2i", 0.5346, 0.9376, 0.6128], ["O", "2i", 0.1791, 0.3352, 0.7156], ["O", "2i", 0.1615, 0.3882, 0.2403], ["O", "2i", 0.188, 0.2017, 0.1294], ["O", "2i", 0.2272, 0.2488, 0.9333], ["O", "2i", 0.3001, 0.9356, 0.9349], ["O", "2i", 0.2932, 0.7738, 0.3356], ["O", "2i", 0.2861, 0.8942, 0.1094], ["O", "2i", 0.3746, 0.5347, 0.6992], ["O", "2i", 0.433, 0.2756, 0.5101], ["N", "2i", -0.0055, 0.9448, 0.2335], ["N", "2i", 0.241, 0.5526, 0.4472], ["N", "2i", 0.274, 0.4518, 0.7529], ["N", "2i", 0.2895, 0.8517, 0.0139], ["S", "2i", 0.355, 0.7167, 0.4477]], "relaxed_in": "r²SCAN+rVV10", "before_relaxation": {"source": "a measured one from the Crystallography Open Database", "space_group": "P-1", "cell": {"a": 7.017, "b": 9.137, "c": 12.43, "alpha": 90.77, "beta": 99.74, "gamma": 95.7}, "sites": [["C", "2i", 0.0368, 0.1282, 0.3879], ["C", "2i", 0.045, 0.7946, 0.5384], ["C", "2i", 0.0826, 0.9665, 0.6884], ["C", "2i", 0.2017, 0.3376, 0.1461], ["C", "2i", 0.2308, 0.3812, 0.9478], ["C", "2i", 0.2325, 0.4395, 0.0561], ["C", "2i", 0.2444, 0.812, 0.5436], ["C", "2i", 0.2539, 0.4889, 0.8674], ["C", "2i", 0.2549, 0.5887, 0.0796], ["C", "2i", 0.2773, 0.6379, 0.8909], ["C", "2i", 0.2768, 0.6864, 0.9966], ["C", "2i", 0.2803, 0.987, 0.693], ["C", "2i", 0.3625, 0.9076, 0.6199], ["H", "2i", 0.034, 0.266, 0.5165], ["H", "2i", 0.073, 0.025, 0.195], ["H", "2i", 0.079, 0.108, 0.812], ["H", "2i", 0.095, 0.901, 0.2695], ["H", "2i", 0.175, 0.142, 0.3888], ["H", "2i", 0.196, 0.188, 0.039], ["H", "2i", 0.228, 0.514, 0.379], ["H", "2i", 0.258, 0.624, 0.151], ["H", "2i", 0.287, 0.504, 0.493], ["H", "2i", 0.291, 0.703, 0.8406], ["H", "2i", 0.358, 0.052, 0.7448], ["H", "2i", 0.491, 0.919, 0.6214], ["O", "2i", 0.1673, 0.3281, 0.7188], ["O", "2i", 0.1827, 0.3811, 0.2356], ["O", "2i", 0.1911, 0.1964, 0.1211], ["O", "2i", 0.2139, 0.2413, 0.9286], ["O", "2i", 0.2881, 0.9274, 0.9451], ["O", "2i", 0.2929, 0.7787, 0.3418], ["O", "2i", 0.3104, 0.8851, 0.1165], ["O", "2i", 0.3404, 0.5281, 0.6991], ["O", "2i", 0.4451, 0.2749, 0.5114], ["N", "2i", 0.0079, 0.9552, 0.2329], ["N", "2i", 0.2456, 0.5535, 0.4417], ["N", "2i", 0.2535, 0.4443, 0.7542], ["N", "2i", 0.2931, 0.8436, 0.021], ["S", "2i", 0.3509, 0.7179, 0.4473]]}}, "values": {"formation_energy_eV_per_atom": -0.336, "energy_above_hull_meV_per_atom": 358, "cohesive_energy_eV_per_atom": 4.85, "band_gap_eV": 2.44, "gap_is_direct": true, "least_direct_gap_eV": 2.44, "density_g_per_cm3": 1.8, "volume_Å3_per_atom": 9.48, "magnetic_order": "none", "covalent_groups_of_non_metals_per_formula_unit": {"C6H9N2O2S": 1, "C7H3N2O7": 1}, "dimensions_of_bonding": 0, "is_polar": false, "nearest_neighbours_Å": {"H–N": 1.02, "H–O": 1.03, "C–H": 1.08, "C–O": 1.22, "O–N": 1.23, "C–C": 1.38, "O–S": 1.44}, "neighbours": {"C1, C2, C9, C10, C12 and C13": "1 H at 1.08 Å and 2 C at 1.38 to 1.39 Å (C–C–C 118 to 120°)", "C3, C8 and C11": "2 C at 1.38 to 1.44 Å and 1 N at 1.44 to 1.46 Å", "C4": "2 O at 1.22 and 1.33 Å (121° apart) and 1 C at 1.49 Å", "C5": "1 O at 1.27 Å and 2 C at 1.44 and 1.45 Å", "C6": "3 C (1 at 1.38, 1 at 1.45 and 1 at 1.49 Å)", "C7": "2 C at 1.39 Å (121° apart) and 1 S at 1.77 Å", "H1, H5, H8, H10, H11 and H12": "1 C at 1.08 Å", "H2, H3, H4 and H7": "1 N at 1.02 to 1.04 Å, facing 1 O at 1.76 to 1.95 Å (N–H···O 163 to 175°)", "H6": "1 O at 1.03 Å, facing 1 O at 1.51 Å (O–H···O 155°)", "H9": "1 N at 1.02 Å, facing 1 O at 2.24 Å (N–H···O 130°)", "O1, O5, O7 and O8": "1 N at 1.23 Å", "O2 and O4": "1 C at 1.22 to 1.27 Å", "O3": "1 H at 1.03 Å and 1 C at 1.33 Å", "O6 and O9": "1 S at 1.44 to 1.46 Å", "N1": "3 H (1 at 1.03 and 2 at 1.04 Å) and 1 C at 1.46 Å", "N2": "2 H at 1.02 Å (114° apart) and 1 S at 1.61 Å", "N3 and N4": "2 O at 1.23 Å (124° apart) and 1 C at 1.44 to 1.45 Å", "S": "2 O at 1.44 and 1.46 Å (117° apart), 1 N at 1.61 Å and 1 C at 1.77 Å"}, "lowest_mixture_of_other_formulas": [{"formula": "NH4HCO3", "space_group": "Pccn", "share_of_atoms": 0.513, "formation_energy_eV_per_atom": -0.965, "structure_is_from": "the Materials Project"}, {"formula": "C", "share_of_atoms": 0.218}, {"formula": "C3H3O3N3", "space_group": "C2/c", "share_of_atoms": 0.205, "formation_energy_eV_per_atom": -0.711, "structure_is_from": "the Materials Project"}, {"formula": "CO2", "space_group": "Pa-3", "share_of_atoms": 0.038, "formation_energy_eV_per_atom": -1.384, "structure_is_from": "the Materials Project"}, {"formula": "S", "share_of_atoms": 0.026}], "energy_above_that_mixture_meV_per_atom": 358}, "measured": ["Measured at an unlisted temperature: a = 7.017 Å, b = 9.137 Å, c = 12.430 Å, α = 90.77°, β = 99.74° and γ = 95.70° (Acta Crystallographica E, 2001; COD 2200645). The relaxed volume is 5.4% smaller. In the measured cell, the relaxed fractional coordinates put every atom but H within 0.25 Å of its measured place, and every H within 0.37 Å. A measured place of H is often rough, above all where it was found with X-rays, which hardly see H and put it too near the atom that it is bonded to."], "notes_on_the_results": {"notes": ["DFT reaches this structure both by itself and after a learned potential has taken the relaxation's first steps. No distortion of lower symmetry was looked for, except any that an order of spins or orbitals brings, so the crystal may be unstable against one.", "Its volume ends 5% smaller than in the measured structure from which it began. The calculation leaves out thermal and zero-point expansion.", "The strongest bonds, judged by their lengths, form separate C₆H₉O₂N₂S and C₇H₃O₇N₂ groups, and the shortest contact between those is H–O at 1.76 Å. That joins two of one kind of part, and not parts of different kinds. Between atoms other than H it is O–N at 2.80 Å.", "No moments survive from a start with parallel spins.", "The band gap is direct, at the zone-boundary point k = (0.5, 0, −0.5). The valence bands are as high at a point near k = (0.36, 0.03, −0.33), to within 0.01 eV. Here k is in the reciprocal axes of the conventional cell."]}, "run_times": {"relaxation_and_ground_state": ["The learned potential PET-MAD, first guess at the structure, which DFT may not use (78 atoms): 79 s on 4 vCPUs (AMD EPYC).", "r²SCAN+rVV10 single point, 2 runs (78 atoms, spin-polarised): 15 s (12 k-points) and 32 s (18 k-points) on 16 vCPUs (Intel Xeon).", "r²SCAN+rVV10 relaxation, 3 runs (78 atoms): from 37 s (60 k-points, 2 steps) to 1.7 min (12 k-points, 15 steps) on 16 vCPUs (Intel Xeon), summing to 3.5 min.", "r²SCAN+rVV10 single point with band energies, 2 runs (78 atoms, 18 k-points): 33 s (bands at 45 k-points) and 76 s (bands at 68 k-points) on 16 vCPUs (Intel Xeon).", "Together these used 1.7 vCPU-hours."]}}